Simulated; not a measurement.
{"formula": "Ba3MgNb2O9", "space_group": "P-3m1", "property": "point defect", "of": {"defect": "K on Ba's site", "site": ["Ba", "2d", "1/3", "2/3", 0.3331]}, "method": {"name": "r²SCAN supercell at one k-point, searched from several starting structures in PBEsol, corrected for its size, and set against HSE06's band edges", "program": "VASP 6.6.1, with our DFT code for the band edges and the permittivity, and pydefect 0.10.1 for the correction", "known_error": "Twenty-four acceptors' levels were 0.26 eV from measured ones on average, and mostly too deep, and localised holes were up to 0.8 eV too deep; formation energies were 0.5 eV off for Schottky and Frenkel pairs, nearly all in halides, and a like calculation of neutral oxygen vacancies was 0.8 eV off."}, "notes": ["This K has no valence electron left to give once the defect's charge is −1, so at +1 the further holes are on the host's atoms, some of which may have formed a new bond. Only the nearest neighbours are listed, so longer bonds may be left out. In such a compound of Nb, HSE06's gap may be too wide as well as too narrow, and the levels' depths err with it. The edges' error also passes into the formation energies of charged states, and of those with a shallow or localised carrier.", "The remaining notes are on the crystal's structure and ground state.", "In a wide-gap oxide of Ti, V, Nb, Ta, Mo or W, the gap in r²SCAN is typically 0 to 15% below the measured edge of absorption, by our tests."], "caution": "Some of these results are doubtful; see the notes after them.", "structure": {"cell": {"a": 5.785, "c": 7.1}, "sites": [["Ba", "1a", 0, 0, 0], ["Ba", "2d", "1/3", "2/3", 0.3331], ["Mg", "1b", 0, 0, 0.5], ["Nb", "2d", "1/3", "2/3", 0.8212], ["O", "3e", 0.5, 0, 0], ["O", "6i", 0.1718, 0.8282, 0.6745]], "relaxed_in": "r²SCAN", "starting_structure": "a measured one from the Crystallography Open Database"}, "values": {"host_band_gap_eV": 4.27, "stable_charges": [1, 0, -1], "transition_levels": [{"charges": "+1/0", "above_valence_band_eV": null, "below_conduction_band_eV": null}, {"charges": "0/-1", "above_valence_band_eV": null, "below_conduction_band_eV": null}], "formation_energy_with_fermi_level_at_valence_band_top_eV": {"+1": 1.26, "0": null, "-1": 1.99}, "formation_energy_with_fermi_level_in_mid_gap_eV": -0.15, "growth_for_these_energies": {"favours_the_defect": "most", "chemical_potentials_from_elements_at_0_K_eV": {"K": -2.01, "Ba": -5.35}, "in_equilibrium_with": ["O₂ gas at 1000 K and 1 bar", "solid MgO from the Materials Project", "solid K₂BaNb₂O₇ from OQMD"]}, "unpaired_electrons": {"+1": 0, "0": 1, "-1": 0}}, "ground_state": {"method": "r²SCAN", "program": "our DFT code", "energy_above_hull_meV_per_atom": 0, "magnetic_order": "none"}, "notes_on_the_results": {"notes": ["Charges from +1 to −1 were calculated, in a supercell of 90 atoms whose images lie 10.0 Å apart. There, at one mean-value k-point, away from Γ, VASP relaxed eight defect structures with PBEsol, and then, with r²SCAN, the best at each charge that the defect held. A relaxation stops, often at its first step in the second functional, once it is predicted to gain under 4 meV more in the first or 8 meV in the second, and that gain is counted. One that runs out of steps may have up to 50 meV left. The size correction (after Kumagai and Oba) uses a static permittivity of 27 to 45 by axis. Of two sites it is on the one that is lowest at a charge of −1, by 0.15 eV in PBEsol. Its other charges were started only there, and on another site its levels may differ.", "Aligned by the mean electrostatic potential, HSE06's valence-band top lies 0.74 eV below r²SCAN's, and its conduction-band bottom 0.30 eV above r²SCAN's, whose gap is 3.24 eV with the supercell's settings. Unless it is said below, a deep level stays put while those edges move, so its depth changes by that edge's shift.", "The charges' crossing (+1/−1) lies 0.37 eV above the valence-band top.", "At a charge of −1, it has 12 O at 2.93 to 2.96 Å, 4 Nb at 3.42 to 3.48 Å and 3 Mg at 3.53 Å, where Ba had 12 O at 2.90 Å, 4 Nb at 3.47 to 3.52 Å and 3 Mg at 3.54 Å. At a charge of +1, it has 11 O at 2.58 to 3.06 Å and 3 Nb at 3.39 to 3.42 Å, where Ba had 12 O at 2.90 Å and 4 Nb at 3.47 to 3.52 Å (of which 1 Nb is now 3.96 Å away and 1 O is now 3.17 Å away), and 2 O atoms have moved 0.7 to 0.8 Å towards the defect's site. At a charge of 0 the defect has the localised hole. 70% of its orbital is on one O, with 13% on another O nearby. The first O's bond to Nb, of 1.93 Å, lengthens by 0.21 Å, its bond to Mg, of 2.09 Å, hardly changes, its 3 bonds to Ba, of 2.86 to 2.89 Å, change by between −0.02 and +0.05 Å, and its bond to K, of 2.93 Å, hardly changes.", "The following capture's numbers are only for information, and aren't settled, since the energy of one of its two charges isn't. At a charge of 0 the defect can capture an electron from the conduction-band bottom, which frees 3.64 eV. The atoms then move, by 2.6 amu^½ Å in mass-weighted distance, and give 1.23 eV to phonons, so the emission peaks at 2.41 eV. Of that relaxation, 0.33 eV is the correction for the cell's size, mostly for the ions' polarisation beyond it. The motion and its forces are only those within the cell. By the forces that set off that motion, the phonons' mean energy is 53 meV, and so the Huang–Rhys factor is 23. That makes the band 0.60 eV wide at half its height in the cold, and 0.68 eV at 300 K. The two states' parabolas cross 1.2 eV up, which is the classical barrier to capture without light. Any error in HSE06's gap passes into these energies.", "A hole traps itself beside it by 0.63 eV, and in the perfect crystal by 0.48 eV, so the defect hardly binds it, and the energy and levels at a charge of 0 aren't counted.", "These numbers aren't settled, and are only for information. With the Fermi level at the valence-band top, the formation energy came out at 1.36 eV at a charge of 0. A localised carrier's energy is from an orbital of the distorted cell without it, and moves with its band edge from r²SCAN to HSE06. Counted from the valence-band top, the runs put the level (+1/0) at 0.11 eV and the level (0/−1) at 0.63 eV.", "O₂ is taken as no richer than at 1000 K and 1 bar, and all else is at 0 K. With the Fermi level less than 2.28 eV below the conduction-band bottom its energy is below zero, so it would form until it had pushed the Fermi level back."]}, "run_times": {"this_property": ["Our DFT code, r²SCAN single point (15 atoms, 4×4×4 k-mesh): 8 s on 4 vCPUs (AMD EPYC).", "Our DFT code, HSE06 single point with band energies (15 atoms, 36 k-points, bands at 2 k-points): 39 s on 16 vCPUs (AMD EPYC).", "Our DFT code, r²SCAN single point with band energies (15 atoms, 100 k-points, bands at 4 k-points): 9 s on 4 vCPUs (AMD EPYC).", "Our DFT code, r²SCAN DFPT Γ-point phonons, permittivity and Born charges with their ground state (15 atoms, 4×4×4 k-mesh, further k-points of its own for the field's response): 44 s on 16 vCPUs (Intel Xeon).", "pydefect, finite-size charge corrections, 14 runs: 2 to 4 s each on 4 vCPUs, summing to 39 s.", "Its runs, timed or not, include those on the perfect crystal, and any on an element, but not those behind its hull of competing phases."]}}